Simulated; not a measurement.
{"property": "adsorption energy", "adsorbate": "CH3", "adsorbate_name": "methyl radical", "adsorbate_formula": "CH3", "surface": "α-quartz SiO₂(0001) with 9.7 geminal silanols per nm²", "series": ["Adsorption of CHx on α-quartz SiO₂(0001) with 9.7 geminal silanols per nm², changing the number of H", "Adsorption of the radicals CH3, NH2, OH and F on α-quartz SiO₂(0001) with 9.7 geminal silanols per nm², changing the element", "Adsorption of CH3 on hydroxylated SiO₂, changing its form and face"], "definition": "The energy of the slab with one adsorbate, less those of the relaxed clean slab and the free adsorbate, so that a negative one means binding. It has no zero-point, thermal or spin–orbit term.", "method": "Plane-wave PAW DFT, with a dipole correction and Gaussian smearing of 0.01 eV, extrapolated to none. r²SCAN+rVV10 relaxed the slabs at a cutoff of 570 eV with the Γ point. rev-vdW-DF2, RPBE-D3, HSE06-D3 and ωB97M-V are self-consistent single points on those structures, at 510 eV (570 for ωB97M-V). D3 is the dftd3 library's, with zero damping for RPBE and Becke–Johnson damping for HSE06. The free adsorbate is in a box, at Γ. The DFT code's cutoffs are the middle of a smooth edge, and its single points have its search for lower electronic states. Its runs with the adsorbate are spin-polarised, with the total moment held.", "slab": "The slab was cut from the bulk crystal, with five planes of Si. Its lowest layers are held at the bulk's places, and their cut bonds are capped with OH. Its top was annealed with the learned potential PET-MAD-S 1.6, and r²SCAN+rVV10 then chose among several forms. Its cell has 35 Si, 84 O and 28 H, and one adsorbate on one side, which is 0.70 per nm².", "search": "The learned potential PET-MAD with D3 proposed poses from 80 starts and 48 further moves. DFT took a few steps in 6 trials, and went on to relax 4. The search was for the whole molecule, and didn't look for its reactions, whose products may lie much lower. Starts were put in contact, so a barrier may lie between the gas and a structure here.", "known_errors": "Against 14 measured energies of small molecules on hydroxylated silica, r²SCAN+rVV10 failed our check. It missed them by 0.51 eV on average (95% of their mean), mostly binding too strongly, and changes between like cases by 0.30 eV (326%). The other methods' errors in the energies were 83% in rev-vdW-DF2, 78% in RPBE-D3, 101% in HSE06-D3 and 93% in ωB97M-V. All but one of those cases set a powder against the best site of a small patch of glass, which has deep hollows and strained Si. They leave out additions across a Si–O bond, by a rule made after the first results. On quartz, the one crystal, r²SCAN+rVV10's error was 5%. None of those adsorbates was a radical or a reactive fragment. In 76 adsorptions of molecules on silicon and, less often, its oxide and nitride, mostly weak ones, the mean differences from our values corrected to CCSD(T) were 8% (0.05 eV) for r²SCAN+rVV10, 10% for rev-vdW-DF2, 12% for ωB97M-V, 15% for RPBE-D3 and 17% for HSE06-D3. In 70 random cases, two searches that were at least as thorough as this one differed by over 0.05 eV in five (by up to 1.2 eV, or about 50%), and in a sixth only one of them found a minimum with the molecule whole. So a lower structure is missed in a few per cent or more. In 25 cases, 1.3 to 2 times the area moved the energy by 0.02 eV on average (1%), and 0.19 at most. In 27 cases on nine crystalline faces, a slab half as thick again moved it by 0.01 eV on average (1%) and 0.08 at most, but on rutile TiO₂(110) the thickness moved it by up to 0.3 eV (12%).", "adsorption_energy_eV": {"r²SCAN+rVV10": -0.18, "rev-vdW-DF2": -0.15, "RPBE-D3": -0.17, "HSE06-D3": -0.18, "ωB97M-V": -0.18}, "agreement": "The 5 functionals agree on the sign. They span 0.03 eV, or 17% of r²SCAN+rVV10's value.", "in_r²SCAN+rVV10": {"geometry": {"about": "A bond here is a distance within 0.4 Å of the sum of two covalent radii, or 0.3 Å with H.", "binding": "No atom of it is within bonding distance of the surface, and it has no ordinary hydrogen bond.", "pair_that_comes_nearest_to_a_bond_ang": {"adsorbate H to surface O": 2.64}, "height_of_its_lowest_C_over_the_outermost_O_ang": 2.17, "its_most_changed_bonds_free_and_adsorbed_ang": {"C–H": [[1.078, 1.079], [1.078, 1.079], [1.078, 1.079]]}, "largest_move_in_the_slab_but_for_H_ang": {"O": 0.02}, "shortest_distance_to_its_periodic_images_ang": 11.29}, "parts_of_the_energy_eV": {"straining_the_slab": 0.0, "straining_the_adsorbate": 0.0, "joining_the_two_in_those_shapes": -0.18}, "rVV10's_term_within_the_whole_eV": -0.09, "bader_charges_e": {"net_on_the_adsorbate's_atoms": 0.01}, "dipole_of_the_free_adsorbate_debye": 0.0, "shift_of_the_vacuum_level_on_adsorption_eV": -0.02, "moments_muB": {"free_adsorbate": 1.0, "clean_slab": 0.0, "slab_with_the_adsorbate": 1.0, "of_which_on_the_adsorbate_by_hirshfeld": 0.94}, "vibrations": {"about": "Harmonic and unscaled. The slab is fixed. Modes against the surface are rough, and those under 100 cm⁻¹ aren't listed.", "free_per_cm": [3295, 3294, 3111, 1401, 1401, 552], "adsorbed_per_cm": [3290, 3285, 3102, 1401, 1400, 602, 178, 171], "change_of_zero_point_energy_on_adsorption_eV": 0.04}, "other_relaxed_structures": [{"binding": "Its C is bonded to 1 O of the surface.", "closest_bonds": ["adsorbate C (which had bonds to 3 H) to surface O (which had bonds to 1 H and 1 Si), 1.47 Å"], "energy_from_the_same_zero_eV": 2.38}], "structure": {"about": "In Å, from the slab's nearest atom, with z along the outward normal.", "cell_ang": [[12.878, 0.0, 0.0], [-6.439, 11.153, 0.0], [0.0, 0.0, 26.0]], "adsorbate": ["C -0.86 2.25 2.06", "H -0.34 1.32 2.22", "H -0.31 3.19 2.10", "H -1.93 2.26 1.94"], "nearest_atoms_of_the_slab": ["H 0.00 0.00 0.00", "O -3.66 1.78 0.00", "H -0.92 4.76 0.01", "O 0.03 4.97 0.01", "H -3.31 3.54 -0.11", "O 0.96 0.17 0.02", "H 1.28 1.97 -0.07", "O 1.70 2.82 -0.28", "O -2.90 4.41 -0.28", "Si -2.73 0.88 -1.00", "H -4.62 1.58 -0.02", "O -1.99 -0.37 -0.28", "Si 0.96 4.07 -1.00", "O -1.48 1.78 -1.49"]}}, "orbital_levels_from_the_vacuum_eV": {"about": "A thin slab's edges differ from a thick crystal's, and may be those of either face. An empty level within 1.2 eV of the vacuum is left out.", "r²SCAN+rVV10": {"clean_slab_over_the_whole_zone": {"highest_filled": -8.37, "lowest_empty": -1.91}, "free_adsorbate": {"highest_filled": -5.86, "lowest_empty": -2.01}, "with_the_adsorbate_on_the_mesh": {"highest_filled": -6.08, "lowest_empty": -2.49, "shares_of_those_on_the_adsorbate": [0.95, 0.84]}}, "HSE06": {"clean_slab_over_the_whole_zone": {"highest_filled": -9.29, "lowest_empty": -1.64}, "free_adsorbate": {"highest_filled": -6.41, "lowest_empty": -2.01}, "with_the_adsorbate_on_the_mesh": {"highest_filled": -6.58, "lowest_empty": -2.27, "shares_of_those_on_the_adsorbate": [0.96, 0.86]}}}, "runs_below": "They are those on the slab with its adsorbate, and any that ran out of memory. The references' had like inputs, and are left out with their warnings. The first steps were stopped after six on purpose, which the DFT code can call a failure.", "run_times": ["search for poses with the learned potential PET-MAD-S 1.6.0 and D3 (151 atoms): 1,603 s on 16 vCPUs (AMD EPYC).", "r²SCAN+rVV10 first steps from several poses in the DFT code, 2 runs (151 atoms): 348 to 406 s each on 8 vCPUs (AMD EPYC, Intel Xeon).", "r²SCAN+rVV10 relaxation, 4 runs (151 atoms): 132 to 250 s each on 8 vCPUs (AMD EPYC).", "r²SCAN+rVV10 forces at displaced structures, for vibrations, in the DFT code (151 atoms): 1,760 s on 8 vCPUs (Intel Xeon).", "r²SCAN+rVV10 single point, 2 runs (151 atoms): 127 to 174 s each on 8 vCPUs (AMD EPYC).", "rev-vdW-DF2 and RPBE single points (151 atoms): 228 s on 8 vCPUs (AMD EPYC).", "HSE06 single point (151 atoms): 549 s on 8 vCPUs (AMD EPYC).", "run in the DFT code that needed more memory: 177 s on 8 vCPUs (AMD EPYC).", "ωB97M-V single point (151 atoms): 3,106 s on 16 vCPUs (Intel Xeon)."]}